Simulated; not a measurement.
{"formula": "Ni3Pd7", "space_group": "C2/m", "property": "surface energy and work function", "of": {"face": "(1 1 -2)", "termination": "Ni3Pd7, with Ni3Pd7 at 2.21 Å beneath it as cut"}, "method": {"name": "r²SCAN on a slab", "program": "dft", "known_error": "In our r²SCAN tests on four faces of Fe and Ni, work functions were 0.25 to 1.0 eV too low, and Fe's mean surface energy matched measurement; other magnets' are untested."}, "notes": ["The slab was started in the crystal's magnetic order, and no other was tried at the face.", "The surface stress is rough: in our test on one face of a metal, it went from 0.8 to 1.9 N/m with the mesh and the thickness.", "The moments are sizes, for each element's outermost atoms, however deep those lie. Each is within a sphere whose radius is about 0.4 of its atom's shortest bond, so a change in that bond at the face changes the value by that alone.", "The cut breaks 25.5 Ni–Pd (2.61 to 2.80 Å), 20.7 Pd–Pd (2.69 to 2.76 Å) and 1.6 Ni–Ni (2.77 Å) bonds per nm², for the two new faces together.", "The slab is bare and stoichiometric. A learned potential (PET-OMat) chose its cut and starting positions, from which r²SCAN relaxed it. A reconstruction may have been missed, and no other thickness was tried.", "The remaining notes are on the crystal's structure and ground state.", "r²SCAN can give a metal moments that are too large, or that the real one lacks, and can choose the wrong order."], "structure": {"cell": {"a": 13.672, "b": 3.85, "c": 5.408, "beta": 102.21}, "sites": [["Ni", "2a", 0, 0, 0], ["Ni", "4i", 0.1992, 0, 0.6069], ["Pd", "2c", 0, 0, 0.5], ["Pd", "4i", 0.2017, 0, 0.1135], ["Pd", "4i", 0.3916, 0, 0.6774], ["Pd", "4i", 0.4041, 0, 0.185]], "relaxed_in": "r²SCAN", "starting_structure": "a calculated one from the Alexandria database", "slab": {"atoms": 50, "thickness_A": 11.1, "surface_cell": {"a": 7.1, "b": 9.41, "gamma": 70.2}}}, "values": {"surface_energy_J_per_m2": 1.51, "work_function_eV": 4.84, "tensile_surface_stress_averaged_over_directions_N_per_m": 1.6, "outer_atoms_move_out_from_slab_middle_A": {"Pd": 0.0, "Ni": -0.11}, "moment_within_spheres_of_topmost_atoms_μB": {"Pd": 0.28, "Ni": 1.23}, "their_moment_within_spheres_in_the_crystal_μB": {"Pd": 0.31, "Ni": 1.14}}, "ground_state": {"method": "r²SCAN", "program": "dft", "energy_above_hull_meV_per_atom": 33, "magnetic_order": "ferromagnetic"}, "run_times": {"this_property": ["The learned potential PET-OMat, first guess at the structure, which DFT may not use (10 atoms): 10 s on 4 vCPUs (Intel Xeon).", "The learned potential PET-OMat, screening and relaxations of candidate slabs, 3 runs (at most 96 atoms): from 30 s (1 face) to 3.6 min (16 faces) on 16 vCPUs (AMD EPYC), summing to 4.7 min.", "r²SCAN relaxation in a fixed cell, 3 runs (spin-polarised, cell with vacuum): from 4.8 min (50 atoms, 24 k-points, 4 steps) to 9.9 min (60 atoms, 21 k-points, 11 steps) on 16 vCPUs (Intel Xeon), summing to 20 min.", "r²SCAN single point, 6 runs (spin-polarised): from 3.4 min (10 atoms, 1,360 k-points) to 18 min (50 atoms, 50 k-points, cell with vacuum) on 16 vCPUs (Intel Xeon), summing to 45 min.", "Together these used 19 vCPU-hours.", "These runs were for 3 cuts of its faces together."]}}